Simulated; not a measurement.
{"title": "HCl breaking the Si–O back bond of (*O)₂SiF₂, with H₂O as the proton's relay, on amorphous SiO₂ with 4.1 OH per nm² (after 1 HF), at site 1", "sort": "cleavage of a back bond", "process": "chemical etching, by neutral molecules or atoms in a vacuum, with no ions, light or solvent", "equation": "(*O)₂SiF₂ + HCl(g) + H₂O(g) → (*O)SiClF₂ + *OH + H₂O(g)", "notation": "A star marks an atom that is bound to the rest of the solid, a dot a dangling bond, and (g) one molecule or atom in the gas.", "surface": "amorphous SiO₂ with 4.1 OH per nm². On the reacting Si atom, F took the place of OH. The surface had already been through (*O)₃SiF + HF(g) → (*O)₂SiF₂ + *OH. Each earlier step gave the lowest such product that a search found, whatever its barrier. The values are those of this slab's site 1 alone, and a glass's other sites can differ widely, even with the same formula.", "molecules": ["HCl, hydrogen chloride", "H₂O, water"], "series": [{"series": "A molecule breaks one of a surface atom's bonds (the proton's relay: H₂O; the surface: amorphous SiO₂ with 4.1 OH per nm²; the site: 1; the bond: to *O (a back bond); the atom's end groups: F₂; the atom's bonds to the solid: 2; the earlier steps: 1 × HF)", "what_changes": "the etchant", "here": "HCl"}, {"series": "A molecule breaks one of a surface atom's bonds (the etchant: HCl; the surface: amorphous SiO₂ with 4.1 OH per nm²; the site: 1; the bond: to *O (a back bond); the atom's end groups: F₂; the atom's bonds to the solid: 2; the earlier steps: 1 × HF)", "what_changes": "the proton's relay", "here": "H₂O"}, {"series": "A molecule breaks one of a surface atom's bonds (the etchant: HCl; the proton's relay: H₂O; the atom's end groups: F₂; the atom's bonds to the solid: 2; the earlier steps: 1 × HF; the kind of bond: one to the solid)", "what_changes": "the surface and its site", "here": "amorphous SiO₂ with 4.1 OH per nm²; site 1; (*O)₂SiF₂; bond to *O (a back bond)"}, {"series": "A molecule breaks one of a surface atom's bonds (the etchant: HCl; the proton's relay: H₂O; the surface: amorphous SiO₂ with 4.1 OH per nm²; the site: 1; the atom's end groups at first: F; the kind of bond: one to the solid; the earlier steps' gas: HF)", "what_changes": "the number of earlier steps on that atom", "here": "1, (*O)₂SiF₂, bond to *O (a back bond)"}], "method": {"slab": "The slab was cut from a glass that the learned potential PET-MAD-S 1.6 quenched from the melt, and that r²SCAN+rVV10 relaxed to zero stress. Its lower part is held, and the cut bonds there are capped with H or OH. That potential chose which silanols to condense, and annealed the top, and r²SCAN+rVV10 then chose among several forms. For this record DFT relaxed all but the 34 held atoms of the slab's 102 (Si₂₉H₁₂O₅₉F₂), in a periodic cell of 12.05 by 12.04 Å at 91° (1.45 nm²) that is 25 Å high.", "dft": "Plane-wave PAW DFT, with a cutoff of 570 eV (around which the plane waves fade out), the Γ point alone, Gaussian smearing of 0.01 eV and a dipole correction. Each gas is one molecule in a box, at the same cutoff. Structures were converged on r²SCAN+rVV10's own forces, to 0.03 eV/Å unless a doubt says otherwise, by our optimiser, in which a learned potential only chooses the next point. Each energy is then a single point with a search for lower electronic states, magnetic ones included. The values in HSE06-D3(BJ), rev-vdW-DF2, RPBE and ωB97M-V are such single points on r²SCAN+rVV10's structures, and not those methods' own minima or saddles. RPBE has no dispersion term, so can put a state that dispersion binds, as it does a large adsorbed molecule, far too high.", "search": "Paths were searched with the potential PET-MAD (PET-MAD-S 1.6, learned from r²SCAN without spin), with D3(BJ) added. From 2 choices of reacting atoms it relaxed 179 poses with the bonds half made, tried to climb from 26 of them to saddles, and drove the bonds from 16 other starts, and found 26 paths, repeats included. 6 of the lowest paths were then tried in DFT. The record gives one that runs downhill from the gas if there is one, and otherwise the lowest, preferring those without side reactions. Each saddle has a negative curvature in DFT, and was followed down on both sides. A lower path, or another reaction altogether, may exist. Any barrier between the gas and the path's start wasn't searched for in DFT. Beside those counts, a second search from 40 new starts, with another learned potential, offered DFT two further paths. The lowest product was also sought by a second search, from new starts. Adsorbed forms were then sought again, by 236 relaxations on PET-MAD, this time also keeping those in which a proton passes to a base. DFT relaxed none of the new forms.", "clusters": "A value “on a cluster” is the slab's in ωB97M-V, plus the named method's less ωB97M-V's on H7ClF2O3Si2, which is cut from each structure around the reacting atoms, with H on its 4 cut bonds. A gas is its own cluster. Those runs are the DFT code's, all-electron and scalar-relativistic, with the functionals in x2c-TZVPPall with added diffuse functions, and with no counterpoise correction. CCSD(T) is on restricted Hartree–Fock orbitals, with a frozen core and frozen natural orbitals, in x2c-TZVPPall, and MP2 adds the step to x2c-QZVPPall with diffuse functions, without extrapolating. Whatever the cluster leaves out, such as most of a molecule's binding by dispersion, stays the hybrid's. As a test of the cut, the change from r²SCAN+rVV10 to ωB97M-V in the barrier differs by 0.01 eV between cluster and slab, or 1% of that value. The lowest product has a cluster of its own, around its reacting atoms and any other changed bonds, which is cut from the surface before the step too. No test of that cut is given.", "zero_point_terms": "They are harmonic, from the vibrations of 11 atoms at and around the reacting bonds, with all the others held.", "warnings": "The optimiser's points go through the program's interface for dynamics, which can warn of a trajectory's energy whenever the search jumps to an unrelated structure. A real change of electronic state at a given structure shows against its single point, and is then listed as a doubt."}, "known_errors": ["Where 17 saddles from the same search were set against experiments, mostly for small molecules on silicon and metals, r²SCAN+rVV10's energy from the gas was off by 0.38 eV on average (70% of their mean size), and too low in 16. Against seven measured activation energies of eliminations from silanes, halodisilanes and germanes in the gas, r²SCAN+rVV10 with zero-point terms was off by 0.18 eV on average (8%), and missed our mark on the changes between like reactions (0.28 eV off, or about 100% of their mean size). On those molecules ωB97M-V (7%) and CCSD(T) (5%) met our marks. The highest step of one atom's removal didn't predict the measured activation energies of eight whole etches of Si and SiO₂, and missed our mark. Three of those, all by halogens or their atoms, had a stage for which no path to a stable product was found, and the other five were off by 0.8 eV on average (about 80%).", "In a random 44 steps with a whole barrier, a harder search from another seed moved that by a mean 0.04 eV (3%), and lowered no highest saddle by over 0.05 eV, but in two it found only a barrier 0.3 or 0.5 eV (5 or 48%) higher. Of eight with a partial or stray path, it lowered one by 1.05 eV (75% of those barriers' mean). Of 11 with no barrier, it gave a saddle in one. ", "Energies are electronic ones, extrapolated to no smearing, with no zero-point, thermal or entropy terms and no spin–orbit coupling. They hold for this slab and coverage, and the slab's size wasn't varied for this case.", "A lower adsorbed form may still lie nearby. ", "A surface that earlier steps prepared may not be in its lowest form. "], "doubts": ["This is one patch of 1.5 nm² of one glass, whose sites differ from each other and from other patches'. It has strained small rings, and hollows about 5 Å deep."], "reacting_bonds": {"mechanism_searched": "The reacting Si atom gains Cl, and the O atom from which it parts gains H. The proton goes by way of H₂O, which takes it and gives up one of its own.", "site_and_mechanism": "by a relay", "bonds_to_form": ["Si74–Cl103", "O105–H104", "O77–H106"], "bonds_to_break": ["Cl103–H104", "O105–H106", "Si74–O77"]}, "outcome": "One saddle was found on the path. The step's largest rise is from the adsorbed complex to the products apart.", "values": [{"quantity": "barrier", "definition": "The energy of the saddle less that of the adsorbed complex. The path itself starts 0.30 eV above the latter, and no barrier between those two was calculated.", "eV": {"r²SCAN+rVV10": 0.9, "CCSD(T) on a cluster": 1.02, "HSE06-D3(BJ)": 0.97, "rev-vdW-DF2": 0.95, "RPBE": 1.12, "ωB97M-V": 0.9}, "agreement": "The slab's 4 methods with dispersion span 0.07 eV, or 8% of r²SCAN+rVV10's value.", "zero_point_term_to_add_eV": {"r²SCAN+rVV10": 0.06}}, {"quantity": "saddle's energy from the gas", "definition": "The energy of the saddle less that of the reactants apart. It's negative where the saddle lies below the gas's level.", "eV": {"r²SCAN+rVV10": -0.33, "CCSD(T) on a cluster": 0.05, "HSE06-D3(BJ)": -0.22, "rev-vdW-DF2": -0.23, "RPBE": 0.71, "ωB97M-V": -0.13}, "agreement": "The slab's 4 methods with dispersion agree on the sign, and span 0.20 eV, or 61% of r²SCAN+rVV10's value. RPBE, without dispersion, has the opposite sign to r²SCAN+rVV10. CCSD(T) on a cluster has the opposite sign to r²SCAN+rVV10.", "zero_point_term_to_add_eV": {"r²SCAN+rVV10": 0.2}}, {"quantity": "reverse barrier", "definition": "The energy of the saddle less that of the path's end.", "eV": {"r²SCAN+rVV10": 0.2, "CCSD(T) on a cluster": 0.43, "HSE06-D3(BJ)": 0.28, "rev-vdW-DF2": 0.25, "RPBE": 0.7, "ωB97M-V": 0.34}, "agreement": "The slab's 4 methods with dispersion span 0.14 eV, or 70% of r²SCAN+rVV10's value.", "zero_point_term_to_add_eV": {"r²SCAN+rVV10": -0.02}}, {"quantity": "largest rise", "definition": "Each method's own largest rise from one state to a later one, between the reactants and the products, among the states that it calculated. In r²SCAN+rVV10 it's from the adsorbed complex to the products apart.", "eV": {"r²SCAN+rVV10": 1.21, "CCSD(T) on a cluster": 1.06, "HSE06-D3(BJ)": 1.16, "rev-vdW-DF2": 1.14, "RPBE": 1.12, "ωB97M-V": 1.05}, "agreement": "The slab's 4 methods with dispersion span 0.16 eV, or 13% of r²SCAN+rVV10's value.", "zero_point_term_to_add_eV": {"r²SCAN+rVV10": -0.01}}, {"quantity": "adsorption energy", "definition": "The energy of the adsorbed complex less that of the reactants apart. It's negative where the gas binds, and includes a proton's move to a base. Only places near the reacting sites were searched.", "eV": {"r²SCAN+rVV10": -1.24, "CCSD(T) on a cluster": -0.97, "HSE06-D3(BJ)": -1.19, "rev-vdW-DF2": -1.17, "RPBE": -0.41, "ωB97M-V": -1.03}, "agreement": "The slab's 4 methods with dispersion agree on the sign, and span 0.21 eV, or 17% of r²SCAN+rVV10's value. RPBE, without dispersion, has the same sign as r²SCAN+rVV10.", "zero_point_term_to_add_eV": {"r²SCAN+rVV10": 0.14}}, {"quantity": "reaction energy", "definition": "The energy of the products apart less that of the reactants apart. It's negative where the step releases energy. The surface after was relaxed from this path's end, and may not be in its lowest form.", "eV": {"r²SCAN+rVV10": -0.03, "CCSD(T) on a cluster": 0.09, "HSE06-D3(BJ)": -0.03, "rev-vdW-DF2": -0.03, "RPBE": 0.07, "ωB97M-V": 0.01}, "agreement": "The slab's 4 methods with dispersion lie on both sides of zero, and span 0.04 eV.", "zero_point_term_to_add_eV": {"r²SCAN+rVV10": 0.12}}, {"quantity": "reaction energy to the lowest product found", "definition": "The same equation's energy, to the lowest product of a separate search over sites and conformers, which a learned potential proposed and DFT relaxed. No path to that product was calculated. This case's series take this value. Its route or site: by a relay. In it Si74 is bonded to F101, F100, O78 and Cl103; O77 is bonded to H106 and Si69; Cl103 is bonded to Si74; H106 is bonded to O77.", "eV": {"r²SCAN+rVV10": -0.13, "CCSD(T) on a cluster": 0.0, "HSE06-D3(BJ)": -0.11, "rev-vdW-DF2": -0.11, "RPBE": 0.01, "ωB97M-V": -0.08}, "agreement": "The slab's 4 methods with dispersion agree on the sign, and span 0.05 eV, or 38% of r²SCAN+rVV10's value."}, {"quantity": "reaction energy before anything leaves", "definition": "The energy of the path's end less that of the reactants apart.", "eV": {"r²SCAN+rVV10": -0.54, "CCSD(T) on a cluster": -0.38, "HSE06-D3(BJ)": -0.5, "rev-vdW-DF2": -0.48, "RPBE": 0.01, "ωB97M-V": -0.47}, "agreement": "The slab's 4 methods with dispersion agree on the sign, and span 0.07 eV, or 13% of r²SCAN+rVV10's value.", "zero_point_term_to_add_eV": {"r²SCAN+rVV10": 0.22}}, {"quantity": "desorption energy of what leaves", "definition": "The energy of the products apart less that of the path's end. It includes the surface's relaxation afterwards, and no barrier to it was searched for.", "eV": {"r²SCAN+rVV10": 0.51, "CCSD(T) on a cluster": 0.47, "HSE06-D3(BJ)": 0.47, "rev-vdW-DF2": 0.44, "RPBE": 0.06, "ωB97M-V": 0.48}, "agreement": "The slab's 4 methods with dispersion agree on the sign, and span 0.07 eV, or 14% of r²SCAN+rVV10's value. RPBE, without dispersion, has the same sign as r²SCAN+rVV10.", "zero_point_term_to_add_eV": {"r²SCAN+rVV10": -0.1}}], "rate_constants": {"about": "log₁₀ of rates in s⁻¹ over one saddle at one site, by harmonic transition-state theory. Each takes its method's energies, and r²SCAN+rVV10's quantum vibrations of the atoms that the zero-point terms cover, with those under 50 cm⁻¹ raised to that. The spread is that of the methods with dispersion. It isn't the whole error, since tunnelling, other paths, anharmonic motion and the other atoms' entropy are left out. None is given where a barrier is too low for the theory, or from a molecule that the method binds by under 3kT. They haven't been checked against measurements, and aren't rates of growth or etching.", "tables": [{"of": "From the adsorbed complex over the saddle. The molecule can desorb instead, so this doesn't rank gases by how readily they react. The products lie above this saddle, so the whole step can be far slower.", "rates": [{"celsius": 25, "log10_per_second": {"r²SCAN+rVV10": -4.7, "CCSD(T) on a cluster": -6.6, "HSE06-D3(BJ)": -5.8, "rev-vdW-DF2": -5.4, "RPBE": -8.4, "ωB97M-V": -4.7}, "spread_in_decades": 1.9}, {"celsius": 250, "log10_per_second": {"r²SCAN+rVV10": 2.2, "CCSD(T) on a cluster": 1.1, "HSE06-D3(BJ)": 1.5, "rev-vdW-DF2": 1.7, "RPBE": 0.1, "ωB97M-V": 2.2}, "spread_in_decades": 1.1}, {"celsius": 600, "log10_per_second": {"r²SCAN+rVV10": 5.8, "CCSD(T) on a cluster": 5.1, "HSE06-D3(BJ)": 5.4, "rev-vdW-DF2": 5.5, "RPBE": 4.5, "ωB97M-V": 5.8}, "spread_in_decades": 0.7}]}, {"of": "Backwards from the path's end over the saddle. The molecule can desorb instead, so this doesn't rank gases by how readily they react.", "rates": [{"celsius": 25, "log10_per_second": {"r²SCAN+rVV10": 7.8, "CCSD(T) on a cluster": 4.0, "HSE06-D3(BJ)": 6.5, "rev-vdW-DF2": 7.0, "RPBE": null, "ωB97M-V": 5.5}, "spread_in_decades": 3.8}, {"celsius": 250, "log10_per_second": {"r²SCAN+rVV10": 8.8, "CCSD(T) on a cluster": 6.7, "HSE06-D3(BJ)": 8.1, "rev-vdW-DF2": 8.4, "RPBE": null, "ωB97M-V": 7.5}, "spread_in_decades": 2.1}, {"celsius": 600, "log10_per_second": {"r²SCAN+rVV10": 9.3, "CCSD(T) on a cluster": 8.0, "HSE06-D3(BJ)": 8.8, "rev-vdW-DF2": 9.0, "RPBE": null, "ωB97M-V": 8.5}, "spread_in_decades": 1.3}]}]}, "notes": ["In the adsorbed complex a proton is already shared or has passed to a base, and no other bond has changed. That is the lowest state found before the highest saddle.", "Where two minima follow each other on the path, the saddle between them wasn't located. They can differ in conformation or in bonding.", "Si74–O77 parted between intermediate 1 and the path's end, along a rough scan that rose by 0.01 eV at most and stayed below the highest saddle."], "states": {"about": "All of these are r²SCAN+rVV10's, unless a key names another method. An atom's number is its place in the cell, and a bonded neighbour is any atom within about 1.3 times the sum of the covalent radii, which at a saddle can be a mere contact. Energies count from the surface before the step, with any arriving gas far away. An imaginary wavenumber is from DFT's curvature along a direction that the optimiser's model gave, so its size is a lower limit. Stiff vibrations are the harmonic ones above 1300 cm⁻¹, of the atoms around the reacting bonds alone. A slab's gap and edges are those of the whole thin slab at its k-points, surface states and underside included, so they aren't the material's own. Where a molecule has no bound empty level, its LUMO is a state of its box. The dipole is the whole cell's, and is positive where its positive end is on top.", "in_order": [{"state": "the surface before the step", "is": "a minimum", "lengths_Å": {"Si74–O77": 1.61}, "bonded_neighbours_Å": {"Si74": "F100 1.57, F101 1.58, O78 1.59, O77 1.61", "O77": "Si74 1.61, Si69 1.62"}, "bader_charges_e": {"Si74": 3.38, "O77": -1.67}, "gap_eV": {"r²SCAN+rVV10": 6.34, "HSE06-D3(BJ)": 7.43}, "band_edges_from_the_vacuum_eV": {"r²SCAN+rVV10": {"highest_filled": -8.04, "lowest_empty": -1.7}, "HSE06-D3(BJ)": {"highest_filled": -8.97, "lowest_empty": -1.54}}, "dipole_e_Å": -0.29, "angles_deg": {"Si74–O77–Si69": 133}}, {"state": "the first arriving gas", "is": "a molecule of HCl", "lengths_Å": {"Cl103–H104": 1.28}, "stiff_vibrations_per_cm": [2973], "bonded_neighbours_Å": {"Cl103": "H104 1.28", "H104": "Cl103 1.28"}, "bader_charges_e": {"Cl103": -0.29, "H104": 0.29}, "homo_lumo_gap_eV": {"r²SCAN+rVV10": 7.77, "HSE06-D3(BJ)": 8.29}}, {"state": "the second arriving gas", "is": "a molecule of H₂O", "lengths_Å": {"O105–H106": 0.96}, "stiff_vibrations_per_cm": [1643, 3811, 3912], "bonded_neighbours_Å": {"O105": "H106 0.96, H107 0.96", "H106": "O105 0.96"}, "bader_charges_e": {"O105": -1.14, "H106": 0.57}, "homo_lumo_gap_eV": {"r²SCAN+rVV10": 7.22, "HSE06-D3(BJ)": 7.97}}, {"state": "the adsorbed complex", "is": "a minimum off the path, the lowest that was found before the step's heavy atoms react, which may lie at another site", "energy_eV": -1.24, "lengths_Å": {"O105–H104": 1.33, "Cl103–H104": 1.47, "O105–H106": 0.98, "H106–O63": 1.85, "H107–O53": 1.94}, "stiff_vibrations_per_cm": [1651, 3456, 3674], "bonded_neighbours_Å": {"O53": "Si52 1.65, Si41 1.65", "O63": "H102 0.99, Si48 1.62", "Cl103": "H104 1.47", "H104": "Cl103 1.47", "O105": "H107 0.97, H106 0.98", "H106": "O105 0.98", "H107": "O105 0.97"}, "bader_charges_e": {"O53": -1.68, "O63": -1.49, "Cl103": -0.6, "H104": 0.53, "O105": -1.19, "H106": 0.66, "H107": 0.62, "sum over the atoms from the gas": 0.01}, "gap_eV": {"r²SCAN+rVV10": 5.77, "HSE06-D3(BJ)": 6.68}, "dipole_e_Å": -0.88}, {"state": "the path's start", "is": "a minimum", "energy_eV": -0.94, "lengths_Å": {"Si74–Cl103": 4.53, "O105–H104": 1.51, "O77–H106": 2.17, "Cl103–H104": 1.38, "O105–H106": 0.97, "Si74–O77": 1.62}}, {"state": "the saddle", "is": "a saddle", "energy_eV": -0.33, "lengths_Å": {"Si74–Cl103": 2.18, "O105–H104": 0.96, "O77–H106": 1.11, "Cl103–H104": 2.98, "O105–H106": 1.34, "Si74–O77": 1.82}, "angles_deg": {"H104–Cl103–Si74": 105, "O77–Si74–Cl103": 85, "Cl103–H104–O105": 92, "H106–O105–H104": 111, "O105–H106–O77": 167, "Si74–O77–H106": 121}, "imaginary_wavenumber_per_cm": 44, "stiff_vibrations_per_cm": [1328, 1408, 1645, 1679, 3205, 3824], "bonded_neighbours_Å": {"Si74": "F100 1.58, F101 1.63, O78 1.68, O77 1.82, Cl103 2.18", "O77": "H106 1.11, Si69 1.67, Si74 1.82", "Cl103": "Si74 2.18", "H104": "O105 0.96", "O105": "H104 0.96, H107 0.99", "H106": "O77 1.11"}, "bader_charges_e": {"Si74": 3.32, "O77": -1.58, "Cl103": -0.76, "H104": 0.61, "O105": -1.2, "H106": 0.66}, "gap_eV": {"r²SCAN+rVV10": 6.13, "HSE06-D3(BJ)": 7.06}, "dipole_e_Å": -0.48}, {"state": "intermediate 1", "is": "a minimum", "energy_eV": -0.4, "lengths_Å": {"Si74–Cl103": 2.09, "O105–H104": 0.96, "O77–H106": 1.03, "Cl103–H104": 3.55, "O105–H106": 1.51, "Si74–O77": 1.99}}, {"state": "the path's end", "is": "a minimum", "energy_eV": -0.54, "lengths_Å": {"Si74–Cl103": 2.02, "O105–H104": 0.96, "O77–H106": 0.98, "Cl103–H104": 5.38, "O105–H106": 1.76, "Si74–O77": 3.09}, "stiff_vibrations_per_cm": [1605, 3431, 3575, 3864], "bonded_neighbours_Å": {"Si74": "F100 1.56, F101 1.58, O78 1.59, Cl103 2.02", "O77": "H106 0.98, Si69 1.61", "Cl103": "Si74 2.02", "H104": "O105 0.96", "O105": "H104 0.96, H107 0.97", "H106": "O77 0.98"}, "bader_charges_e": {"Si74": 3.32, "O77": -1.49, "Cl103": -0.77, "H104": 0.59, "O105": -1.22, "H106": 0.65}, "gap_eV": {"r²SCAN+rVV10": 6.33, "HSE06-D3(BJ)": 7.41}, "dipole_e_Å": -0.17}, {"state": "the surface after the step", "is": "a minimum", "lengths_Å": {"Si74–Cl103": 2.02, "O77–H106": 0.97, "Si74–O77": 3.29}, "stiff_vibrations_per_cm": [3611], "bonded_neighbours_Å": {"Si74": "F100 1.56, F101 1.58, O78 1.60, Cl103 2.02", "O77": "H106 0.97, Si69 1.61", "Cl103": "Si74 2.02", "H106": "O77 0.97"}, "bader_charges_e": {"Si74": 3.31, "O77": -1.48, "Cl103": -0.77, "H106": 0.65}, "gap_eV": {"r²SCAN+rVV10": 6.43, "HSE06-D3(BJ)": 7.53}, "band_edges_from_the_vacuum_eV": {"r²SCAN+rVV10": {"highest_filled": -8.2, "lowest_empty": -1.78}, "HSE06-D3(BJ)": {"highest_filled": -9.14, "lowest_empty": -1.61}}, "dipole_e_Å": -0.35}, {"state": "the leaving gas", "is": "a molecule of H₂O", "lengths_Å": {"O105–H104": 0.96}, "stiff_vibrations_per_cm": [1642, 3810, 3912], "bonded_neighbours_Å": {"H104": "O105 0.96", "O105": "H104 0.96, H107 0.96"}, "bader_charges_e": {"H104": 0.57, "O105": -1.14}, "homo_lumo_gap_eV": {"r²SCAN+rVV10": 7.22, "HSE06-D3(BJ)": 7.97}}]}, "structures": {"about": "Positions in Å of the reacting groups and the atoms that hold them, with the vacuum along +z. The minima and saddles are r²SCAN+rVV10's. The slab is periodic in its plane, so two bonded atoms may be printed a cell apart.", "the path's start": "Si69 6.31 -1.01 14.37; Si74 8.00 0.64 16.13; O77 6.81 0.38 15.07; O78 9.42 0.22 15.55; F100 7.72 -0.18 17.44; F101 7.98 2.16 16.50; Cl103 5.46 4.28 17.00; H104 5.04 3.44 15.99; O105 4.69 2.51 14.86; H106 5.05 1.65 15.15; H107 5.31 2.79 14.15", "the saddle": "Si69 6.32 -1.05 14.43; Si74 8.02 0.90 16.21; O77 6.65 0.44 15.11; O78 8.99 0.03 15.15; F100 7.81 -0.11 17.41; F101 9.26 1.89 16.61; Cl103 6.70 2.52 16.85; H104 4.36 2.35 15.02; O105 4.87 1.91 14.34; H106 5.83 1.15 14.89; H107 5.43 2.60 13.89", "the path's end": "Si69 6.32 -0.93 14.41; Si74 9.03 0.45 17.10; O77 6.72 0.50 15.05; O78 9.53 0.19 15.61; F100 8.01 -0.65 17.54; F101 10.27 0.32 18.06; Cl103 8.22 2.27 17.43; H104 3.79 2.36 14.39; O105 4.67 2.03 14.20; H106 6.01 1.16 14.94; H107 5.18 2.74 13.78"}, "run_times": ["r²SCAN+rVV10 relaxation, with the learned potential PET-MAD choosing the steps, 18 runs (100 to 107 atoms): 40 to 143 s each on 16 vCPUs (AMD EPYC, Intel Xeon).", "r²SCAN+rVV10 single point, with a search for lower electronic states, 22 runs (100 to 107 atoms): 42 to 161 s each on 16 vCPUs (AMD EPYC, Intel Xeon).", "search for the lowest product with the learned potential PET-MAD and D3(BJ), 3 runs (102 to 107 atoms): 647 to 817 s each on 16 vCPUs (AMD EPYC).", "r²SCAN+rVV10 relaxation of a molecule in the DFT code, with the learned potential PET-MAD choosing the steps, 4 runs (2 to 3 atoms): 11 to 47 s each on 8 vCPUs (AMD EPYC, Intel Xeon).", "r²SCAN+rVV10 single point of a molecule in the DFT code, with a search for lower electronic states, 4 runs (2 to 3 atoms): 12 to 43 s each on 8 vCPUs (AMD EPYC, Intel Xeon).", "relaxations with the learned potential PET-MAD and D3(BJ) (102 atoms): 536 s on 8 vCPUs (AMD EPYC).", "search for the step's paths with the learned potential PET-MAD and D3(BJ) (107 atoms): 4,384 s on 16 vCPUs (Intel Xeon).", "starts for a second search with the learned potential PET-MAD and D3(BJ) (107 atoms): 392 s on 8 vCPUs (Intel Xeon).", "searches for saddles and their ends with a learned potential, and not DFT (107 atoms): 335 s on one shared H100.", "single points on a second search's paths with the learned potential PET-MAD and D3(BJ) (107 atoms): 216 s on 4 vCPUs (Intel Xeon).", "r²SCAN+rVV10 search for saddles and their ends in the DFT code, with the learned potential PET-MAD choosing the steps (107 atoms): 1,453 s on 16 vCPUs (Intel Xeon).", "first guesses at the step's saddles with the learned potential PET-MAD and D3(BJ) (104 atoms): 334 s on 16 vCPUs (Intel Xeon).", "relaxations with a learned potential, and not DFT (104 atoms): 69 s on one shared H100.", "checks of the proposed structures with the learned potential PET-MAD and D3(BJ) (104 atoms): 31 s on 8 vCPUs (AMD EPYC).", "rev-vdW-DF2 single point, with a search for lower electronic states, 2 runs (102 to 104 atoms): 50 to 102 s each on 16 vCPUs (AMD EPYC, Intel Xeon).", "RPBE single point, with a search for lower electronic states, 2 runs (102 to 104 atoms): 37 to 47 s each on 16 vCPUs (AMD EPYC, Intel Xeon).", "HSE06-D3(BJ) single point, with a search for lower electronic states (104 atoms): 153 s on 16 vCPUs (AMD EPYC).", "ωB97M-V single point, with a search for lower electronic states (104 atoms): 958 s on 16 vCPUs (Intel Xeon).", "rev-vdW-DF2 single point of a molecule in the DFT code, with a search for lower electronic states, 3 runs (2 to 3 atoms): 11 to 34 s each on 8 vCPUs (AMD EPYC, Intel Xeon).", "RPBE single point of a molecule in the DFT code, with a search for lower electronic states, 3 runs (2 to 3 atoms): 6 to 21 s each on 8 vCPUs (AMD EPYC, Intel Xeon).", "HSE06-D3(BJ) single point of a molecule in the DFT code, with a search for lower electronic states, 3 runs (2 to 3 atoms): 11 to 35 s each on 8 vCPUs (AMD EPYC, Intel Xeon).", "ωB97M-V single point of a molecule in the DFT code, with a search for lower electronic states, 3 runs (2 to 3 atoms): 27 to 104 s each on 8 vCPUs (AMD EPYC, Intel Xeon).", "HSE06-D3(BJ) single point, with a search for lower electronic states (102 atoms): 16 s on one H200.", "ωB97M-V single point, with a search for lower electronic states (102 atoms): 26 s on one H200.", "rev-vdW-DF2 single points on 4 structures in the DFT code, with a search for lower electronic states (107 atoms): 322 s on 16 vCPUs (Intel Xeon).", "RPBE single points on 4 structures in the DFT code, with a search for lower electronic states (107 atoms): 104 s on 16 vCPUs (AMD EPYC).", "HSE06-D3(BJ) single points on 4 structures in the DFT code, with a search for lower electronic states (107 atoms): 1,514 s on 16 vCPUs (Intel Xeon).", "ωB97M-V single points on 4 structures in the DFT code, with a search for lower electronic states (107 atoms): 5,658 s on 16 vCPUs (Intel Xeon).", "r²SCAN+rVV10 force constants by finite differences in the DFT code, 5 runs (102 to 107 atoms): 320 to 1,067 s each on 16 vCPUs (AMD EPYC, Intel Xeon).", "r²SCAN+rVV10 force constants by finite differences in the DFT code, 3 runs (2 to 3 atoms): 23 to 118 s each on 8 vCPUs (AMD EPYC, Intel Xeon).", "search for adsorbed complexes with the learned potential PET-MAD and D3(BJ), 2 runs (107 atoms): 807 to 830 s each on 16 vCPUs (AMD EPYC, Intel Xeon).", "single points of a molecule or a capped cluster in HSE06-D3(BJ), ωB97M-V, r²SCAN+rVV10, in a triple-zeta basis, in the DFT code, 9 runs (2 to 15 atoms): 3 to 26 s each on 8 vCPUs (AMD EPYC, AMD EPYC 9755, Intel Xeon).", "CCSD(T) of a molecule or a capped cluster in a triple-zeta basis, with MP2 in a quadruple-zeta one, in the DFT code, 6 runs (10 to 15 atoms): 35 to 82 s each on 16 vCPUs (AMD EPYC, AMD EPYC 9755, Intel Xeon).", "CCSD(T) of a molecule or a capped cluster in a triple-zeta basis, with MP2 in a quadruple-zeta one, in the DFT code, 3 runs (2 to 3 atoms): 3 to 12 s each on 8 vCPUs (AMD EPYC, Intel Xeon)."]}